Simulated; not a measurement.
{"formula": "LaAlWO6", "space_group": "P312", "property": "phonon spectrum", "method": {"name": "harmonic phonons by finite displacements in r²SCAN", "program": "Our DFT code for the forces and phonopy 4.13 for the interpolation, with our own scripts for the force constants and sums", "known_error": "In our tests of r²SCAN, 11 of 136 crystals with a measured structure had an imaginary mode, and in 7 crystals whose lowest mode was at 20i to 73i cm⁻¹, VASP's lay within 9 cm⁻¹ of it."}, "notes": ["The force constants are from frozen waves at 4 distinct wavevectors, on a superlattice that is at least 10 Å across.", "The LO–TO splitting is from Born charges and ε∞ found by perturbation theory in our DFT code with r²SCAN.", "The zone's boundary is listed only where a wave doubles the cell.", "The dispersion's lines are in the reciprocal axes of the conventional cell, and run from Γ up to the wave that doubles the primitive cell. A point with * is interpolated, which is least sure for the lowest branches, and can make a real mode imaginary. At ζ = 0 the longitudinal modes have their shift for that direction.", "A negative frequency is an imaginary one.", "The values leave out spin–orbit coupling.", "The remaining notes are on the crystal's structure and ground state.", "In a wide-gap oxide of Ti, V, Nb, Ta, Mo or W, the gap in r²SCAN is typically 0 to 15% below the measured edge of absorption, by our tests."], "caution": "Some of these results are doubtful; see the notes after them.", "structure": {"cell": {"a": 5.065, "c": 5.185}, "sites": [["La", "1a", 0, 0, 0], ["Al", "1d", "1/3", "2/3", 0.5], ["W", "1f", "2/3", "1/3", 0.5], ["O", "6l", 0.002, 0.3804, 0.7057]], "relaxed_in": "r²SCAN", "starting_structure": "a calculated one from the Alexandria database"}, "values": {"has_imaginary_modes": true, "most_imaginary_frequency_cm-1": -26, "most_imaginary_at": "L", "highest_frequency_cm-1": 831, "optical_frequencies_at_gamma_cm-1": [102, 109, 109, 159, 223, 223, 273, 273, 279, 329, 371, 371, 449, 449, 494, 494, 512, 593, 593, 627, 634, 650, 650, 823], "frequencies_at_zone_boundary_cm-1": {"L": [-26, 77, 96, 106, 134, 185, 187, 211, 219, 269, 272, 320, 329, 357, 403, 460, 473, 496, 515, 567, 579, 585, 620, 658, 672, 718, 824], "M": [46, 66, 93, 99, 128, 182, 186, 209, 236, 279, 292, 309, 335, 360, 378, 458, 477, 494, 503, 563, 577, 617, 631, 650, 667, 738, 828], "A": [77, 77, 81, 81, 111, 184, 193, 193, 199, 283, 283, 296, 328, 387, 387, 451, 451, 505, 505, 547, 602, 602, 630, 630, 633, 787, 820]}, "dispersion_cm-1": {"(ζ, 0, 0)": {"ζ = 0": [0, 0, 0, 102, 109, 139, 159, 223, 228, 273, 279, 303, 329, 371, 387, 449, 467, 494, 512, 590, 593, 627, 633, 634, 650, 771, 823], "ζ = 1/24*": [-7, 15, 21, 99, 111, 138, 159, 223, 228, 273, 280, 304, 329, 371, 387, 449, 467, 494, 512, 590, 592, 628, 632, 636, 650, 770, 823], "ζ = 1/4*": [30, 64, 81, 106, 120, 135, 172, 215, 231, 274, 299, 310, 321, 369, 384, 453, 472, 492, 508, 575, 580, 624, 632, 651, 652, 756, 827], "ζ = 1/2": [46, 66, 93, 99, 128, 182, 186, 209, 236, 279, 292, 309, 335, 360, 378, 458, 477, 494, 503, 563, 577, 617, 631, 650, 667, 738, 828]}, "(ζ, ζ, 0)": {"ζ = 0": [0, 0, 0, 102, 109, 139, 159, 223, 228, 273, 279, 303, 329, 371, 387, 449, 467, 494, 512, 590, 593, 627, 633, 634, 650, 771, 823], "ζ = 1/3*": [65, 77, 110, 123, 131, 140, 211, 212, 248, 252, 292, 311, 352, 368, 380, 439, 482, 489, 501, 564, 585, 610, 625, 635, 706, 715, 827], "ζ = 1/2": [46, 66, 93, 99, 128, 182, 186, 209, 236, 279, 292, 309, 335, 360, 378, 458, 477, 494, 503, 563, 577, 617, 631, 650, 667, 738, 828]}, "(0, 0, ζ)": {"ζ = 0": [0, 0, 0, 109, 109, 157, 189, 223, 223, 273, 273, 324, 329, 371, 371, 449, 449, 494, 494, 547, 593, 593, 634, 650, 650, 786, 823], "ζ = 1/4*": [44, 46, 79, 98, 103, 166, 197, 206, 210, 273, 284, 308, 332, 375, 384, 449, 452, 498, 500, 547, 595, 597, 634, 640, 644, 786, 822], "ζ = 1/2": [77, 77, 81, 81, 111, 184, 193, 193, 199, 283, 283, 296, 328, 387, 387, 451, 451, 505, 505, 547, 602, 602, 630, 630, 633, 787, 820]}}, "density_of_states": {"bin_width_cm-1": 50, "percent_of_modes": [2, 9, 8, 7, 7, 8, 7, 7, 2, 10, 4, 9, 10, 4, 3, 1, 4], "percent_imaginary": 0.1}, "mean_frequency_cm-1": null, "zero_point_energy_meV_per_atom": null, "vibrational_entropy_J_per_K_mol_atoms": null, "isochoric_heat_capacity_J_per_K_mol_atoms": null}, "ground_state": {"method": "r²SCAN", "program": "our DFT code", "energy_above_hull_meV_per_atom": 41, "magnetic_order": "none"}, "notes_on_the_results": {"notes": ["There are imaginary modes at 1 of the 4 wavevectors that were calculated. The lowest calculated mode is 26i cm⁻¹ at L. It has 58% of its kinetic energy on La, 24% on W and 15% on O, and moves the atoms mostly perpendicular to c. La moves furthest. So the crystal would distort at 0 K, unless zero-point motion prevents it. Heat can make such a structure stable, which harmonic phonons can't show.", "The optical frequencies at Γ are without the shift of the longitudinal modes, which takes none above the highest.", "The sums over the modes don't count as values, since they need every mode to be real. With every imaginary mode taken as a real one of the same size, the sums over the zone give a mean frequency of 384 cm⁻¹, a zero-point energy of 71.4 meV per atom, and at 298 K an entropy of 19.3 and a heat capacity of 18.3 J/(K·mol of atoms). The lowest gap in the spectrum runs from 404 to 439 cm⁻¹."]}, "run_times": {"this_property": ["Our DFT code, r²SCAN single point, 47 runs: from 9 s (9 atoms, 96 k-points) to 23 s (18 atoms, 48 k-points) on 4 vCPUs (AMD EPYC), summing to 14 min.", "Our DFT code, r²SCAN DFPT permittivity and Born charges with their ground state (9 atoms, 96 k-points, further k-points of its own for the field's response): 15 s on 4 vCPUs (AMD EPYC).", "phonopy, phonon spectrum and thermal properties from given force constants (9 atoms): 3 s on 4 vCPUs (AMD EPYC).", "phonopy, phonon density of states from given force constants (9 atoms): 3 s on 4 vCPUs (AMD EPYC).", "phonopy, phonon dispersion from given force constants (9 atoms): 2 s on 4 vCPUs (AMD EPYC).", "Together these used 56 vCPU-minutes."]}}